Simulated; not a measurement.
{"formula": "AsSeI", "space_group": "P2_1/c", "property": "relaxed structure and formation energy", "method": {"name": "r²SCAN+rVV10", "program": "dft", "known_error": "On crystals of molecules or chains in our tests, it missed measured formation enthalpies by 0.07 eV per atom and volumes by 3% on average. Its competing phases and elements may have used any of our builds. Put on one zero, their energies agreed within 0.13 meV per atom in nine of ten, but about one magnetic run in fifty ended in another state."}, "notes": ["A learned potential took the relaxation's first steps, and DFT finished it. No distortion of lower symmetry was looked for, except any that an order of spins or orbitals brings, so the crystal may be unstable against one.", "The values with spin–orbit coupling rest on a further run, with no atom moved. All the others leave it out.", "The hull is built from a list of measured and predicted phases of these elements, in the same method. Most of those were relaxed by a learned potential and then loosely by DFT, which in a few left the potential's cell as it was.", "The gap in r²SCAN+rVV10 is typically 20 to 30% too narrow, by our tests."], "values": {"formation_energy_eV_per_atom": -0.185, "energy_above_hull_meV_per_atom": 0, "cohesive_energy_eV_per_atom": 2.59, "band_gap_eV": 1.58, "gap_is_direct": false, "least_direct_gap_eV": 1.64, "density_g_per_cm3": 5.18, "volume_Å3_per_atom": 30.03, "magnetic_order": "none", "formation_energy_with_spin_orbit_eV_per_atom": -0.181, "band_gap_with_spin_orbit_eV": 1.54, "least_direct_gap_with_spin_orbit_eV": 1.59, "dimensions_of_bonding": 1, "is_polar": false, "nearest_neighbours_Å": {"As–Se": 2.42, "As–I": 2.73}, "neighbours": {"As": "2 Se at 2.42 and 2.47 Å (95° apart) and 1 I at 2.73 Å [AsSe₂I trigonal pyramid]", "Se": "2 As at 2.42 and 2.47 Å (96° apart)", "I": "1 As at 2.73 Å"}, "lowest_mixture_of_other_formulas": [{"formula": "As2Se3", "space_group": "P2_1/c", "share_of_atoms": 0.556, "formation_energy_eV_per_atom": -0.137, "structure_is_from": "the Materials Project"}, {"formula": "AsI3", "space_group": "R-3", "share_of_atoms": 0.444, "formation_energy_eV_per_atom": -0.198, "structure_is_from": "the Materials Project"}], "energy_above_that_mixture_meV_per_atom": -21}, "measured": ["Measured at an unlisted temperature: a = 8.839 Å, b = 4.189 Å, c = 12.729 Å and β = 129.99° (Doklady Akademii Nauk SSSR 251, 1396, 1980; COD 1530126). The relaxed volume is 0.2% smaller. In the measured cell, the relaxed fractional coordinates put every atom within 0.07 Å of its measured place.", "Measured: volume 30.09 Å³/atom (diffraction)."], "structure": {"cell": {"a": 8.898, "b": 4.096, "c": 12.991, "beta": 130.44}, "sites": [["As", "4e", 0.2206, 0.1267, 0.3615], ["Se", "4e", 0.0882, 0.5453, 0.1852], ["I", "4e", 0.3588, -0.003, 0.0809]], "relaxed_in": "r²SCAN+rVV10", "before_relaxation": {"source": "a measured one from the Crystallography Open Database", "space_group": "P2_1/c", "cell": {"a": 8.839, "b": 4.189, "c": 12.729, "beta": 129.99}, "sites": [["As", "4e", 0.2187, 0.1378, 0.3608], ["Se", "4e", 0.0844, 0.5389, 0.1814], ["I", "4e", 0.3577, 0.0106, 0.0819]]}}, "notes_on_the_results": {"notes": ["Through its 2 Se and 1 I, As shares corners with 2 As (As–Se–As 96°).", "The strongest bonds, judged by their lengths, form chains, and the shortest contact between those is As–I at 3.64 Å.", "The formation energy is relative to grey As, trigonal Se and solid I₂.", "No moments survive from a start with parallel spins.", "The band gap is indirect, from Γ to the zone-boundary point k = (0.5, 0, 0). The least direct gap lies at the zone-boundary point k = (0.5, 0, 0). Here k is in the reciprocal axes of the conventional cell."]}, "run_times": {"relaxation_and_ground_state": ["r²SCAN+rVV10 single point, 2 runs (12 atoms): 9 s (16 k-points) and 32 s (24 k-points, spin-polarised) on 4 vCPUs (AMD EPYC).", "r²SCAN+rVV10 relaxation, 2 runs (12 atoms): 16 s (108 k-points, 5 steps) and 17 s (24 k-points, 11 steps) on 16 vCPUs (AMD EPYC).", "r²SCAN+rVV10 single point with band energies (12 atoms, 30 k-points, bands at 85 k-points): 14 s on 16 vCPUs (AMD EPYC).", "r²SCAN+rVV10 single point with band energies (12 atoms, 30 k-points, bands at 22 k-points): 14 s on 4 vCPUs (AMD EPYC).", "r²SCAN+rVV10+SOC single point with band energies (12 atoms, 16 k-points, bands at 14 k-points): 15 s on 16 vCPUs (AMD EPYC).", "Together these used 20 vCPU-minutes."]}}